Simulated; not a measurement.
{"formula": "VAu3", "space_group": "P4/nmm", "property": "relaxed structure and formation energy", "method": {"name": "r²SCAN", "program": "dft", "known_error": "On magnetic metals in our tests, it missed measured formation enthalpies by 0.08 eV per atom and volumes by 2% on average. Its competing phases and elements may have used any of our builds. Put on one zero, their energies agreed within 0.13 meV per atom in nine of ten, but about one magnetic run in fifty ended in another state."}, "notes": ["A learned potential took the relaxation's first steps, and DFT finished it. No distortion of lower symmetry was looked for, except any that an order of spins or orbitals brings, so the crystal may be unstable against one.", "The values with spin–orbit coupling rest on a further run, with no atom moved and the spins started along c. All the others leave it out.", "The hull is built from a list of measured and predicted phases of these elements, in the same method. Most of those were relaxed by a learned potential and then loosely by DFT, which in a few left the potential's cell as it was.", "In our tests the cohesive energies of 22 transition metals missed by 0.4 eV per atom on average, and a compound carries its elements' errors in proportion.", "The states at the Fermi level are averaged over about 0.1 eV.", "A label such as Au1 counts that element's sites, in the structure's order.", "The formation energy is relative to bcc V and fcc Au.", "r²SCAN can give a metal moments that are too large, or that the real one lacks, and can choose the wrong order."], "caution": "Some of these results are doubtful; see the notes after them.", "structure": {"origin_choice": 2, "cell": {"a": 3.394, "c": 11.811}, "sites": [["V", "2c", 0.25, 0.25, 0.0657], ["Au", "2c", 0.25, 0.25, 0.3067], ["Au", "2c", 0.25, 0.25, 0.5646], ["Au", "2c", 0.25, 0.25, 0.827]], "relaxed_in": "r²SCAN", "before_relaxation": {"source": "a calculated one from the Alexandria database", "space_group": "P4/nmm", "origin_choice": 2, "cell": {"a": 3.138, "c": 13.811}, "sites": [["V", "2c", 0.25, 0.25, 0.0437], ["Au", "2c", 0.25, 0.25, 0.2994], ["Au", "2c", 0.25, 0.25, 0.5665], ["Au", "2c", 0.25, 0.25, 0.8363]]}}, "values": {"formation_energy_eV_per_atom": -0.039, "energy_above_hull_meV_per_atom": 95, "cohesive_energy_eV_per_atom": 3.77, "band_gap_eV": 0.0, "states_at_fermi_level_per_eV_per_atom": 0.29, "unenhanced_sommerfeld_coefficient_mJ_per_K2_per_mol_of_atoms": 0.68, "density_g_per_cm3": 15.67, "volume_Å3_per_atom": 17.0, "magnetic_order": "antiferromagnetic", "kind_of_order_is_decided_in_this_method": true, "net_moment_μB_per_formula_unit": 0.0, "formation_energy_with_spin_orbit_eV_per_atom": -0.048, "band_gap_with_spin_orbit_eV": 0.0, "states_at_fermi_level_with_spin_orbit_per_eV_per_atom": 0.3, "dimensions_of_bonding": 3, "is_polar": false, "nearest_neighbours_Å": {"V–Au": 2.71, "Au–Au": 2.84}, "neighbours": {"V": "6 Au (4 at 2.71, 1 at 2.82 and 1 at 2.85 Å) and 4 V at 2.86 Å", "Au1": "9 Au (4 at 2.84, 4 at 2.87 and 1 at 3.05 Å) and 1 V at 2.85 Å", "Au2": "10 Au (8 at 2.84, 1 at 3.05 and 1 at 3.10 Å)", "Au3": "5 V (4 at 2.71 and 1 at 2.82 Å) and 5 Au (4 at 2.87 and 1 at 3.10 Å)"}, "lowest_mixture_of_other_formulas": [{"formula": "VAu2", "space_group": "Immm", "share_of_atoms": 0.75, "formation_energy_eV_per_atom": -0.168, "structure_is_from": "the Materials Project"}, {"formula": "Au", "share_of_atoms": 0.25}], "energy_above_that_mixture_meV_per_atom": 87}, "notes_on_the_results": {"notes": ["The crystal's relaxation moved far from the starting structure.", "The crystal lies 95 meV per atom above another structure of this formula, one from Alexandria in space group P4/mmm. That structure has a formation energy of −0.134 eV per atom and 16.9 Å³ per atom, and is listed with 4 atoms in its primitive cell. On its own mesh of k-points, that structure's gap is zero in r²SCAN.", "Its electrons could fill whole bands, but these overlap the next by at least 1.36 eV."]}, "run_times": {"relaxation_and_ground_state": ["The learned potential PET-OMat, first guess at the structure, which DFT may not use (8 atoms): 9 s on 4 vCPUs (AMD EPYC).", "r²SCAN single point, 18 runs: from 8 s (8 atoms, 64 k-points, spin-polarised) to 58 s (16 atoms, 128 k-points, spin-polarised, light settings) on 4 vCPUs (Intel Xeon), summing to 9.3 min.", "r²SCAN single point, 12 runs (spin-polarised): from 19 s (16 atoms, 128 k-points, light settings) to 86 s (32 atoms, 64 k-points, light settings) on 16 vCPUs (Intel Xeon), summing to 8.4 min.", "r²SCAN relaxation, 9 runs (spin-polarised): from 11 s (8 atoms, 288 k-points, 2 steps) to 4.9 min (32 atoms, 72 k-points, 14 steps) on 16 vCPUs (Intel Xeon), summing to 9.0 min.", "r²SCAN single point with band energies (8 atoms, 800 k-points, bands at 175 k-points, spin-polarised): 45 s on 16 vCPUs (Intel Xeon).", "r²SCAN single point with density of states (8 atoms, 144 k-points, 1,152-point k-mesh for the density of states, spin-polarised): 16 s on 16 vCPUs (Intel Xeon).", "r²SCAN+SOC single point with density of states (8 atoms, 144 k-points, 1,152-point k-mesh for the density of states): 62 s on 16 vCPUs (Intel Xeon).", "Together these used 5.8 vCPU-hours."]}}